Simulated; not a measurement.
{"formula": "CuAlBr4", "space_group": "P-42c", "property": "point defect", "of": {"defect": "Tm on Cu's site"}, "method": {"name": "DD-RSH-CAM supercell at one k-point, with the atoms held where r²SCAN+rVV10 left them after a search in PBEsol, and corrected for its size, with the 4f electrons of Tm held in the core, as many as Tm³⁺ has", "program": "VASP 6.6.1, with our DFT code for the band gap and the permittivities, and pydefect 0.10.1 for the correction", "known_error": "This sort of defect wasn't checked systematically, but donors' levels deeper than 0.1 eV were 0.4 eV from measured ones on average, and anion vacancies' 0.2 eV; any level at which the 4f shell of Tm gains or loses an electron is missing, and so is any charge that needs one."}, "notes": ["Charges from +2 to −2 were calculated, in a supercell of 48 atoms whose images lie 11.2 Å apart. There, at one mean-value k-point, away from Γ, VASP relaxed 18 defect structures with PBEsol, and then, with r²SCAN+rVV10, the best at each charge that the defect held. A relaxation stops, often at its first step in the second functional, once it is predicted to gain under 4 meV more in the first or 8 meV in the second, and that gain is counted. One that runs out of steps may have up to 50 meV left. The size correction (after Kumagai and Oba) uses a static permittivity of 4.6 to 5.6 by axis.", "Only the nearest neighbours are listed, so longer bonds may be left out.", "The remaining notes are on the crystal's structure and ground state.", "r²SCAN+rVV10 puts Cu's and Ag's filled d levels too high, so such a compound's gap is typically 1 to 2 eV too narrow, and can close."], "caution": "Some of these results are doubtful; see the notes after them.", "structure": {"cell": {"a": 5.617, "c": 10.573}, "sites": [["Cu", "2e", 0, 0, 0], ["Al", "2b", 0.5, 0, 0.25], ["Br", "8n", 0.2479, 0.265, 0.6267]], "relaxed_in": "r²SCAN+rVV10", "starting_structure": "a measured one from the Crystallography Open Database"}, "values": {"host_band_gap_eV": 6.12, "stable_charges": [2, 1, 0, -2], "transition_levels": [{"charges": "+2/+1", "above_valence_band_eV": 3.19, "below_conduction_band_eV": 2.92}, {"charges": "+1/0", "above_valence_band_eV": 3.44, "below_conduction_band_eV": 2.67}, {"charges": "0/-2", "above_valence_band_eV": 5.1, "below_conduction_band_eV": 1.02}]}, "ground_state": {"method": "r²SCAN+rVV10", "program": "our DFT code", "energy_above_hull_meV_per_atom": 0, "magnetic_order": "none"}, "notes_on_the_results": {"notes": ["VASP then ran DD-RSH-CAM on five of the defect's structures and on the perfect cell, with the atoms held. Those are the states that were stable in r²SCAN or might become so, and the hybrid hasn't tested any other charge. The valence-band top is the perfect cell's highest level, moved by r²SCAN's step from its k-point to the true top, and the gap of 6.1 eV is DD-RSH-CAM's by our DFT code. DD-RSH-CAM's share of exact exchange falls from 100% at short range to 28% at long range, which is the inverse of the crystal's electronic permittivity, and is half way between at 0.4 Å. In our tests DD-RSH-CAM gives Cu₂O its measured gap, but makes those of CuCl, CuBr and CuI 0.5 to 0.8 eV too wide.", "As the Fermi level rises through the gap, the defect's charge goes from +2 to +1, then 0, then −2. (+2/+1) lies 3.19 eV above the valence-band top and 2.92 eV below the conduction-band bottom. (+1/0) lies 3.44 eV above the valence-band top and 2.67 eV below the conduction-band bottom. (0/−2) lies 5.10 eV above the valence-band top and 1.02 eV below the conduction-band bottom. It takes more than one electron at once (negative U), and there the charge −1 lies 0.40 eV higher.", "Counting from the valence-band top, the study from r²SCAN+rVV10's energies, in HSE06's gap of 4.0 eV, has (+2/+1) at 1.67 eV; (+1/0) at 1.91 eV; (0/−2) at 3.62 eV. That puts (+2/+1) 2.31 eV, (+1/0) 2.08 eV and (0/−2) 0.36 eV below HSE06's conduction-band bottom.", "At a charge of +2, it has 5 Br at 2.65 to 2.95 Å, where Cu had 4 Br at 2.44 Å, and lies 0.9 Å off the site. At a charge of +1, with one unpaired electron and 54% of the atoms' spin on one Tm, it has 6 Br at 2.61 to 3.11 Å and 1 Al at 2.97 Å, where Cu had 4 Br at 2.44 Å, and lies 1.1 Å off the site, and 3 Br atoms have moved 0.6 to 0.7 Å off their sites. At a charge of 0, it has 4 Br at 2.53 to 2.92 Å and 1 Al at 2.86 Å, where Cu had 4 Br at 2.44 Å (of which 1 Br is now 3.10 Å away), and lies 1.2 Å off the site, and one Br atom has moved 1.1 Å away from the defect's site. At a charge of −2, it has 4 Br at 2.63 to 2.96 Å and 2 Al at 2.93 to 2.96 Å, where Cu had 4 Br at 2.44 Å, and lies 0.6 Å off the site, and 2 Br atoms have moved 1.0 Å off their sites.", "At a charge of −2 at least one starting structure didn't settle, or rearranged the whole cell, and is left out. The 4f electrons of Tm are held in the core, so any band edge, level or trapping that they would bring is left out."]}, "run_times": {"this_property": ["Our DFT code, r²SCAN DFPT permittivity and Born charges with their ground state (12 atoms, 75 k-points, further k-points of its own for the field's response): 14 s on 16 vCPUs (AMD EPYC).", "Our DFT code, RPA@r²SCAN dielectric matrix at one q-point with its ground state (12 atoms, 2 k-points, 1,392 empty bands, 150 eV screening cutoff): 35 s on 16 vCPUs (AMD EPYC).", "Our DFT code, DD-RSH-CAM single point (12 atoms, 32 k-points): 49 s on 16 vCPUs (Intel Xeon).", "Our DFT code, DD-RSH-CAM's screened stand-in single point with band energies (12 atoms, 32 k-points, bands at 1 k-point): 55 s on 16 vCPUs (Intel Xeon).", "Our DFT code, r²SCAN single point, 2 runs (12 atoms): 8 s (36 k-points) and 15 s (128 k-points) on 4 vCPUs (AMD EPYC).", "Our DFT code, r²SCAN single point with band energies, 3 runs (12 atoms): from 6 s (36 k-points, bands at 6 k-points) to 17 s (36 k-points, bands at 43 k-points) on 4 vCPUs (AMD EPYC), summing to 37 s.", "Our DFT code, HSE06 single point with band energies (12 atoms, 32 k-points, bands at 1 k-point): 52 s on 16 vCPUs (AMD EPYC).", "Our DFT code, r²SCAN DFPT Γ-point phonons, permittivity and Born charges with their ground state (12 atoms, 75 k-points, further k-points of its own for the field's response): 38 s on 16 vCPUs (AMD EPYC).", "pydefect, finite-size charge corrections, 22 runs: 2 to 3 s each on 4 vCPUs (AMD EPYC), summing to 46 s.", "Its runs, timed or not, include those on the perfect crystal, and the semilocal search for the defect's structures."]}}